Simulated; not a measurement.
{"formula": "InSiTe3", "space_group": "P-31m", "property": "point defect", "of": {"defect": "Br on Te's site"}, "method": {"name": "HSE06 supercell at one k-point, with the atoms held where r²SCAN+rVV10 left them after a search in PBEsol, and corrected for its size", "program": "VASP 6.6.1, with our DFT code for the band gap and the permittivities, and pydefect 0.10.1 for the correction", "known_error": "Twenty donors' levels were 0.13 eV from measured ones on average, but the eight deeper than 0.1 eV were 0.3 off and the worst 1.2."}, "notes": ["Charges from +1 to −1 were calculated, in a supercell of 50 atoms whose images lie 10.1 Å apart. There, at one mean-value k-point, away from Γ, VASP relaxed eight defect structures with PBEsol, and then, with r²SCAN+rVV10, the best at each charge that the defect held. A relaxation stops, often at its first step in the second functional, once it is predicted to gain under 4 meV more in the first or 8 meV in the second, and that gain is counted. One that runs out of steps may have up to 50 meV left. The size correction (after Kumagai and Oba) uses a static permittivity of 9 to 21 by axis.", "A DX centre isn't ruled out, since the search has missed that deep state of charge −1 in other such donors. Only the nearest neighbours are listed, so longer bonds may be left out.", "A shallow level's depth isn't the hybrid's own, since the model takes its mass and permittivity from the study in r²SCAN.", "The remaining notes are on the crystal's structure and ground state.", "Without spin–orbit coupling, a narrow gap in r²SCAN+rVV10 of a compound of Sb, Te, Hg or Tl can be too wide as well as too narrow.", "With spin–orbit coupling a gap in r²SCAN+rVV10 is usually too narrow, so it needn't be nearer the real one than the gap without."], "caution": "Some of these results are doubtful; see the notes after them.", "structure": {"cell": {"a": 7.076, "c": 7.212}, "sites": [["In", "2c", "1/3", "2/3", 0], ["Si", "2e", 0, 0, 0.1602], ["Te", "6k", 0.3389, 0, 0.2627]], "relaxed_in": "r²SCAN+rVV10", "starting_structure": "a calculated one from the Materials Project"}, "values": {"host_band_gap_eV": 0.95, "stable_charges": [1, 0], "further_charges_may_be_stable": true, "transition_levels": [{"charges": "+1/0", "above_valence_band_eV": 0.94, "below_conduction_band_eV": 0.02, "kind": "shallow donor"}]}, "ground_state": {"method": "r²SCAN+rVV10", "program": "our DFT code", "energy_above_hull_meV_per_atom": 0, "magnetic_order": "none"}, "notes_on_the_results": {"notes": ["VASP then ran HSE06 on two of the defect's structures and on the perfect cell, with the atoms held. Those are the states that were stable in r²SCAN or might become so, and the hybrid hasn't tested any other charge. The valence-band top is the perfect cell's highest level, moved by r²SCAN's step from its k-point to the true top, and the gap of 1.0 eV is HSE06's by our DFT code. These values leave out spin–orbit coupling, which narrows the ground state's gap by 0.10 eV.", "As the Fermi level rises through the gap, the defect's charge goes from +1 to 0. (+1/0) is shallow: no deeper state of its electron was found, and a hydrogen-like model with a calculated band mass of 0.31 free-electron masses binds it by roughly 0.016 eV. No negative state was found to be stable in the gap.", "Counting from the valence-band top, the study from r²SCAN+rVV10's energies, in the same gap, has (+1/0) shallow, about 0.016 eV from the conduction-band bottom by a hydrogen-like model.", "At a charge of +1, it has 1 Si at 2.30 Å, where Te had 1 Si at 2.51 Å and 2 In at 3.01 Å, and lies 0.3 Å off the site.", "In HSE06 some of the charge is in a band at a charge of 0, so that state is left out.", "These further numbers aren't settled. A state at a charge of 0 isn't counted, since some of the charge is in a band. If it is counted, then by HSE06's own states, at +1 and 0, (+1/0) lies 0.15 eV inside the conduction band. The energy of so spread an electron depends on the cell. At its one k-point, the perfect crystal's lowest empty level lies 0.33 eV above the conduction-band bottom, and the electron gains up to 0.08 eV by exchange with itself."]}, "run_times": {"this_property": ["Our DFT code, r²SCAN single point, 2 runs (10 atoms): 5 s (4×4×4 k-mesh) and 7 s (150 k-points) on 4 vCPUs (AMD EPYC).", "Our DFT code, r²SCAN single point with band energies (10 atoms, 81 k-points, bands at 66 k-points): 5 s on 16 vCPUs (AMD EPYC).", "Our DFT code, r²SCAN single point with band energies, 4 runs (10 atoms): from 6 s (4×4×4 k-mesh, bands at 4 k-points) to 8 s (81 k-points, bands at 33 k-points) on 4 vCPUs (AMD EPYC), summing to 29 s.", "Our DFT code, HSE06 single point with band energies (10 atoms, 4×4×4 k-mesh, bands at 3 k-points): 86 s on 16 vCPUs (AMD EPYC).", "Our DFT code, r²SCAN DFPT Γ-point phonons, permittivity and Born charges with their ground state (10 atoms, 81 k-points, 192-point k-mesh for the density and further k-points of its own for the field's response): 76 s on 16 vCPUs (AMD EPYC).", "pydefect, finite-size charge corrections, 8 runs: 2 to 4 s each on 4 vCPUs (AMD EPYC), summing to 24 s.", "Its runs, timed or not, include those on the perfect crystal, and the semilocal search for the defect's structures."]}}